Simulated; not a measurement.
{"formula": "Mn3O4", "space_group": "I4_1/amd", "property": "relaxed structure and ground state", "method": {"name": "PBE+U (U = 3.9 eV on Mn)", "program": "dft", "in_general": "The crystal is relaxed with density functional theory in a plane-wave PAW code, using PBE+U, with spin. That is PBE, a GGA functional, with Dudarev's U of 2.4 eV on V, 2.8 eV on Cr, 3.9 eV on Mn, 3.5 eV on Fe, 3.32 eV on Co, 6.2 eV on Ni, 4.38 eV on Mo and 6.2 eV on W. DFT starts from a learned potential's guess (PET-MAD or PET-OMat) where that lies near the starting structure, and from the starting structure too where the guess goes far. A few collinear magnetic orders are tried wherever a moment survives, and the relaxation keeps the starting symmetry unless such an order, or an order of the orbitals, lowers it. All this is at 0 K, for perfectly ordered crystals, without zero-point energy, spin–orbit coupling or long-range dispersion forces. Each U acts on the metal's d orbitals, made orthogonal to its neighbours' orbitals. The values are those that Wang et al. use (2021, Sci. Rep. 11, 15496), but we refitted V's, Cr's and Fe's to measured enthalpies, since theirs act on other orbitals and are too strong on these. With a U the d electrons can settle in several states, so the DFT code searches for the lowest within the cell. Where its orbitals have less symmetry than the crystal, the atoms are free to follow.", "caveats": ["The reference energies of O₂, F₂, Cl₂ and each metal with a U, and most values of U, were fitted to measured formation enthalpies, which may have included this crystal's."]}, "caution": "Some of these results are doubtful; see the notes after them.", "structure": {"origin_choice": 2, "cell": {"a": 5.85, "c": 9.697}, "sites": [["Mn", "4a", 0, 0.75, 0.125], ["Mn", "8d", 0, 0, 0.5], ["O", "16h", 0, 0.0282, 0.2576]], "relaxed_in": "PBE+U (U = 3.9 eV on Mn)", "starting_structure": "a measured one from the Crystallography Open Database", "before_relaxation": {"space_group": "I4_1/amd", "origin_choice": 2, "cell": {"a": 5.769, "c": 9.46}, "sites": [["Mn", "4a", 0, 0.75, 0.125], ["Mn", "8d", 0, 0, 0.5], ["O", "16h", 0, 0.0277, 0.2592]]}}, "values": {"volume_Å3_per_atom": 11.85, "density_g_per_cm3": 4.58, "formation_energy_eV_per_atom": -2.021, "band_gap_eV": 1.35, "least_direct_gap_eV": 1.41, "magnetic_order": "antiferromagnetic", "net_spin_moment_μB_per_formula_unit": 0.0, "largest_atomic_spin_moment_μB": 4.07}, "measured": ["Measured at 295 K: a = 5.769 Å and c = 9.460 Å (Baron et al., American Mineralogist 83, 786, 1998; COD 9001963). The relaxed volume is 5.4% larger. In the measured cell, the relaxed fractional coordinates put every atom within 0.02 Å of its measured place."], "notes_on_the_results": {"notes": ["Relaxed Mn₃O₄: space group I4_1/amd, 14 atoms in the primitive cell, 11.85 Å³ per atom, 4.58 g/cm³", "Neighbours: Mn1 has 4 O at 2.07 Å [MnO₄ tetrahedron, angles 103 to 113°]. Mn2 has 6 O (4 at 1.96 and 2 at 2.36 Å) [MnO₆ octahedron, uneven bonds, angles 83 to 97°]. O has 4 Mn (2 at 1.96, 1 at 2.07 and 1 at 2.36 Å). The shortest Mn–Mn distance is 2.92 Å.", "Formation energy: −2.021 eV per atom, from Mn's fitted energy and O₂'s fitted energy.", "Magnetism: antiferromagnetic, with no net moment. Spins are opposed in all of the Mn2–Mn2 pairs at 2.92 Å and in half at 3.19 Å. The spins form (110) layers 1.0 Å apart, two up and two down. The moments within atomic spheres, whose radii are about 0.4 of each atom's shortest bond and so grow with it, are Mn1 ±4.07, Mn2 ±3.39, O ±0.03 μB.", "This is the lowest state found from 12 collinear starts. On the structure relaxed from parallel spins, rougher runs with fewer k-points give the states these energies in meV per Mn, by the share of pairs that are opposed: this order (all of Mn2–Mn2 at 2.94 Å, half at 3.19 Å, half of Mn1–Mn2 at 3.50 Å and all of Mn1–Mn1 at 3.81 Å), −26; all of Mn2–Mn2 at 2.94 Å, half at 3.19 Å, half of Mn1–Mn2 at 3.50 Å and none of Mn1–Mn1 at 3.81 Å, −23; half of Mn2–Mn2 at 2.94 Å, half at 3.19 Å, half of Mn1–Mn2 at 3.50 Å and all of Mn1–Mn1 at 3.81 Å, −17.7; parallel, 0. With each relaxed and with the full k-points, this state lies 29 meV per Mn below parallel spins. The list leaves out further states, from −15.7 up.", "This order strains the crystal by up to 0.4% and shifts atoms by up to 0.02 Å, which is averaged out in the structure above.", "Occupations of the d shells' natural orbitals, out of 1 for each spin, with U = 3.9 eV on Mn: Mn1, majority 1.00 × 2, 0.99, 0.98 × 2 and minority 0.07 × 2, 0.06, 0.03 × 2; Mn2, majority 1.00 × 3, 0.98, 0.51 and minority 0.25, 0.13, 0.08, 0.06 × 2.", "These electrons may settle in several states, and this is the lowest that a search found in this cell.", "Band gap (PBE+U): 1.35 eV, indirect, from a point near k = (0.35, 0.31, 0.47) to a point near k = (0.51, 0.49, 0.41). At their nearest, the two edges' k-points lie 0.28 Å⁻¹ apart. The least direct gap is 1.41 eV, at a point near k = (0.48, 0.48, 0.57). Here k is in the reciprocal axes of the conventional cell."]}, "run_times": {"this_calculation": ["PBE+U single point, 19 runs (spin-polarised): from 4 s (14 atoms, 75 k-points, light settings) to 65 s (14 atoms, 256 k-points) on 4 vCPUs, summing to 6.2 min.", "PBE+U single point, 3 runs (spin-polarised): from 17 s (28 atoms, 64 k-points, light settings) to 54 s (14 atoms, 245 k-points) on 16 vCPUs, summing to 1.8 min.", "PBE+U search for the lowest filling of the orbitals, 2 runs (14 atoms, 16 k-points, spin-polarised, light settings): 15 to 42 s each on 4 vCPUs (Intel Xeon).", "PBE+U relaxation (14 atoms, 5×5×5 k-mesh, spin-polarised, 9 steps): 71 s on 4 vCPUs (AMD EPYC).", "PBE+U relaxation, 2 runs (14 atoms, 75 k-points, spin-polarised, 6 steps): 38 to 47 s each on 16 vCPUs (AMD EPYC).", "PBE+U single point with band energies, 3 runs (14 atoms, 245 k-points, spin-polarised): from 35 s (bands at 61 k-points) to 79 s (bands at 100 k-points) on 16 vCPUs (Intel Xeon), summing to 2.9 min.", "Together these used 2.2 vCPU-hours."]}}